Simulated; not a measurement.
{"formula": "TlSnPS4", "space_group": "Pna2_1", "property": "surface energy and band edges", "of": {"face": "(1 1 0)", "termination": "Tl, with S at 0.39 Å beneath it as cut"}, "method": {"name": "r²SCAN+rVV10 on a slab, with HSE06 for the band edges that are marked so", "program": "dft", "known_error": "In our tests on ten faces, ionisation energies were on average 0.4 eV off in HSE06 and 0.8 in r²SCAN, and up to 1.1 and 1.7 too low (MgO), and seven faces' affinities 0.3 and 0.4 eV off on average, and up to 0.9 and 1.2; the surface energy is untested."}, "notes": ["The cut breaks 8.2 Tl–S (3.24 to 3.44 Å) and 2.0 Sn–S (2.87 Å) bonds per nm², besides 2.0 Sn–S (3.14 Å) contacts, for the two new faces together.", "The slab is bare and stoichiometric. A learned potential (PET-OMat) chose its cut and starting positions, from which r²SCAN+rVV10 relaxed it, with its middle held. A reconstruction may have been missed.", "The remaining notes are on the crystal's structure and ground state.", "The gap in r²SCAN+rVV10 is typically 20 to 30% too narrow, by our tests.", "With spin–orbit coupling a gap in r²SCAN+rVV10 is usually too narrow, so it needn't be nearer the real one than the gap without."], "structure": {"cell": {"a": 11.819, "b": 8.809, "c": 6.629}, "sites": [["Tl", "4a", 0.1038, 0.1349, 0], ["Sn", "4a", 0.1312, 0.6176, 0.0454], ["P", "4a", 0.1588, 0.3729, 0.4798], ["S", "4a", 0.0463, 0.1947, 0.4943], ["S", "4a", 0.07, 0.5736, 0.4576], ["S", "4a", 0.2374, 0.849, 0.7389], ["S", "4a", 0.2426, 0.8706, 0.2331]], "relaxed_in": "r²SCAN+rVV10", "starting_structure": "a calculated one from the Materials Project", "slab": {"atoms": 84, "thickness_A": 21.2, "surface_cell": {"a": 6.63, "b": 14.74, "gamma": 90.0}}}, "values": {"surface_energy_J_per_m2": 0.24, "ionisation_energy_eV": 5.12, "electron_affinity_eV": 3.37, "ionisation_energy_hse06_eV": 5.31, "electron_affinity_hse06_eV": 3.09, "gap_at_face_eV": 1.75, "tensile_surface_stress_averaged_over_directions_N_per_m": 0.1, "outer_atoms_move_out_from_slab_middle_A": {"Tl": -0.17}}, "ground_state": {"method": "r²SCAN+rVV10", "program": "dft", "energy_above_hull_meV_per_atom": 2, "magnetic_order": "none"}, "notes_on_the_results": {"notes": ["The values leave out spin–orbit coupling, which takes the crystal's gap from 1.75 to 1.62 eV, and can move both band edges."]}, "run_times": {"this_property": ["The learned potential PET-OMat, first guess at the structure, which DFT may not use (28 atoms): 8 s on 4 vCPUs (Intel Xeon).", "The learned potential PET-OMat, screening and relaxations of candidate slabs, 3 runs (at most 128 atoms): from 73 s (1 face) to 10 min (14 faces) on 16 vCPUs (AMD EPYC), summing to 14 min.", "r²SCAN+rVV10 relaxation in a fixed cell, 10 runs (6 k-points, cell with vacuum): from 23 s (28 atoms, 7 steps) to 90 s (84 atoms, 8 steps) on 16 vCPUs (AMD EPYC), summing to 9.5 min.", "r²SCAN+rVV10 single point, 14 runs: from 13 s (56 atoms, 2 k-points, cell with vacuum) to 1.7 min (84 atoms, 8 k-points, cell with vacuum) on 16 vCPUs (AMD EPYC), summing to 7.8 min.", "r²SCAN+rVV10 single point, 3 runs (28 atoms): from 19 s to 25 s (both of those: 4 k-points, cell with vacuum) on 4 vCPUs (AMD EPYC), summing to 69 s.", "r²SCAN+rVV10 single point with band energies, 5 runs (cell with vacuum): from 67 s (56 atoms, 12 k-points, bands at 20 k-points) to 2.3 min (84 atoms, 8 k-points, bands at 17 k-points) on 16 vCPUs (AMD EPYC), summing to 8.7 min.", "r²SCAN+rVV10 single point with band energies (28 atoms, 18 k-points, bands at 1 k-point): 22 s on 4 vCPUs (AMD EPYC).", "HSE06 single point with band energies (28 atoms, 18 k-points, bands at 1 k-point): 31 s on 32 vCPUs (AMD EPYC).", "HSE06 single point, 4 runs (cell with vacuum): from 37 s (28 atoms, 4 k-points) to 88 s (56 atoms, 4 k-points) on 16 vCPUs (AMD EPYC), summing to 3.7 min.", "Together these used 12 vCPU-hours.", "These runs were for 5 cuts of its faces together."]}}